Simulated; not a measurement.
{"formula": "Ca6Pt2Ag", "space_group": "Immm", "property": "relaxed structure and formation energy", "method": {"name": "r²SCAN", "program": "our DFT code", "known_error": "On alloys and other crystals with few anions or none in our tests, it missed measured formation enthalpies by 0.05 eV per atom and volumes by 1.5% on average. Its competing phases and elements may have used any of our builds. Put on one zero, their energies agreed within 0.13 meV per atom in nine of ten, but about one magnetic run in fifty ended in another state."}, "notes": ["A learned potential took the relaxation's first steps, and DFT finished it. No distortion of lower symmetry was looked for, except any that an order of spins or orbitals brings, so the crystal may be unstable against one.", "The values with spin–orbit coupling rest on a further run, with no atom moved. All the others leave it out. In our tests on six compounds, our DFT code and VASP differed by 0.01 eV per atom on average in the coupling's effect on the formation energy.", "The hull is built from a list of measured and predicted phases of these elements, in the same method. Most of those were relaxed by a learned potential and then loosely by DFT, which in a few left the potential's cell as it was.", "In our tests the cohesive energies of 22 transition metals missed by 0.4 eV per atom on average, and a compound carries its elements' errors in proportion.", "The states at the Fermi level are averaged over about 0.1 eV.", "A label such as Ca1 counts that element's sites, in the structure's order.", "The formation energy is relative to fcc Ca, fcc Pt and fcc Ag.", "Our list of phases has no other structure of this formula, so none was compared."], "structure": {"cell": {"a": 9.556, "b": 9.865, "c": 10.903}, "sites": [["Ca", "8l", 0, 0.3032, 0.2448], ["Ca", "8m", 0.1771, 0, 0.1553], ["Ca", "8n", 0.2883, 0.326, 0], ["Pt", "4g", 0, 0.1988, 0], ["Pt", "4i", 0, 0, 0.3679], ["Ag", "2b", 0, 0.5, 0.5], ["Ag", "2d", 0.5, 0, 0.5]], "relaxed_in": "r²SCAN", "before_relaxation": {"source": "a calculated one from the Alexandria database", "space_group": "Immm", "cell": {"a": 9.527, "b": 9.885, "c": 11.005}, "sites": [["Ca", "8l", 0, 0.3024, 0.2434], ["Ca", "8m", 0.1799, 0, 0.156], ["Ca", "8n", 0.2891, 0.3244, 0], ["Pt", "4g", 0, 0.1935, 0], ["Pt", "4i", 0, 0, 0.3672], ["Ag", "2b", 0, 0.5, 0.5], ["Ag", "2d", 0.5, 0, 0.5]]}}, "values": {"formation_energy_eV_per_atom": -0.594, "energy_above_hull_meV_per_atom": 48, "cohesive_energy_eV_per_atom": 3.56, "band_gap_eV": 0.0, "states_at_fermi_level_per_eV_per_atom": 0.54, "unenhanced_sommerfeld_coefficient_mJ_per_K2_per_mol_of_atoms": 1.28, "density_g_per_cm3": 4.77, "volume_Å3_per_atom": 28.55, "magnetic_order": "none", "formation_energy_with_spin_orbit_eV_per_atom": -0.571, "band_gap_with_spin_orbit_eV": 0.0, "states_at_fermi_level_with_spin_orbit_per_eV_per_atom": 0.56, "dimensions_of_bonding": 3, "is_polar": false, "nearest_neighbours_Å": {"Ca–Pt": 2.86, "Pt–Ag": 2.97, "Ca–Ag": 3.25}, "neighbours": {"Ca1": "2 Pt at 2.86 and 3.28 Å, 2 Ag at 3.30 and 3.39 Å and 9 Ca at 3.57 to 3.88 Å", "Ca2": "3 Pt (1 at 2.87 and 2 at 3.09 Å), 8 Ca at 3.38 to 3.81 Å and 1 Ag at 3.52 Å", "Ca3": "3 Pt (2 at 3.02 and 1 at 3.03 Å), 2 Ag at 3.25 and 3.80 Å and 7 Ca at 3.43 to 3.84 Å", "Pt1": "8 Ca (2 at 2.86, 2 at 3.03 and 4 at 3.09 Å) and 1 Ag at 2.97 Å", "Pt2": "8 Ca (2 at 2.87, 4 at 3.02 and 2 at 3.28 Å) and 1 Pt at 2.88 Å", "Ag1": "12 Ca (4 at 3.39, 4 at 3.52 and 4 at 3.80 Å) [icosahedron]", "Ag2": "2 Pt at 2.97 Å and 8 Ca (4 at 3.25 and 4 at 3.30 Å)"}, "lowest_mixture_of_other_formulas": [{"formula": "Ca7Pt3", "space_group": "Pnma", "share_of_atoms": 0.741, "formation_energy_eV_per_atom": -0.769, "structure_is_by_analogy": true}, {"formula": "Ca5Ag3", "space_group": "I4/mcm", "share_of_atoms": 0.148, "formation_energy_eV_per_atom": -0.257, "structure_is_from": "the Materials Project"}, {"formula": "CaAg", "space_group": "Cmcm", "share_of_atoms": 0.111, "formation_energy_eV_per_atom": -0.306, "structure_is_from": "the Materials Project"}], "energy_above_that_mixture_meV_per_atom": 48}, "notes_on_the_results": {"notes": ["No lower state came from starting with parallel spins."]}, "run_times": {"relaxation_and_ground_state": ["The learned potential PET-MAD, first guess at the structure, which DFT may not use (18 atoms): 16 s on 4 vCPUs (AMD EPYC).", "Our DFT code, r²SCAN single point, 2 runs (18 atoms): 29 s (72 k-points, light settings) and 2.1 min (3×3×3 k-mesh, spin-polarised) on 4 vCPUs (Intel Xeon).", "Our DFT code, r²SCAN single point, 3 runs (18 atoms): from 13 s (192 k-points) to 20 s (72 k-points, spin-polarised, light settings) on 16 vCPUs, summing to 53 s.", "Our DFT code, r²SCAN relaxation (18 atoms, 96 k-points, 4 steps): 34 s on 16 vCPUs (Intel Xeon).", "Our DFT code, r²SCAN single point with band energies (18 atoms, 96 k-points, bands at 95 k-points): 66 s on 16 vCPUs (Intel Xeon).", "Our DFT code, r²SCAN single point with density of states (18 atoms, 45 k-points, 360-point k-mesh for the density of states): 45 s on 16 vCPUs (Intel Xeon).", "Our DFT code, r²SCAN+SOC single point with density of states (18 atoms, 45 k-points, 360-point k-mesh for the density of states): 2.3 min on 16 vCPUs (Intel Xeon).", "Together these used 1.7 vCPU-hours."]}}